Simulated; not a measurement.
{"formula": "HfFeGe", "space_group": "Pnma", "property": "electric field gradients and quadrupole couplings", "method": {"name": "r²SCAN", "program": "dft", "known_error": "In our tests on 74 crystals, none a known magnet or with a U, 83 quadrupole couplings lay typically 10% from the measured ones, but small ones can be far off, and in four salts with nearly degenerate d orbitals Fe's Mössbauer splittings were mostly 1.6 to 3 times too large."}, "notes": ["The gradients are for atoms at rest. Vzz is the tensor's principal value of largest size. A coupling is the size of eQVzz/h, for the isotope's tabulated quadrupole moment Q (Stone, IAEA, INDC(NDS)-0833, 2021).", "Spin–orbit coupling is left out, which can move the gradients at and beside Hf. In our tests it moved some heavy elements' by next to nothing, and Bi's in Bi₂Se₃ by over half.", "The gradients are those of the magnetic state, whose order, uneven filling of the orbitals or slight distortion can give a site a gradient or an asymmetry that the structure's symmetry forbids. Where it makes a site's atoms differ, the largest is given. An NQR line leaves out the hyperfine field of that order, which would split it.", "The remaining notes are on the crystal's structure and ground state.", "r²SCAN can give a metal moments that are too large, or that the real one lacks, and can choose the wrong order."], "caution": "Some of these results are doubtful; see the notes after them.", "structure": {"cell": {"a": 6.61, "b": 3.69, "c": 7.728}, "sites": [["Hf", "4c", -0.042, 0.25, 0.176], ["Fe", "4c", 0.3731, 0.25, 0.9428], ["Ge", "4c", 0.2454, 0.25, 0.6305]], "relaxed_in": "r²SCAN", "starting_structure": "a calculated one from the Alexandria database"}, "values": {"sites": {"Hf": {"Vzz_1e21_V_per_m2": -6.26, "asymmetry": 0.19, "isotope": "177Hf", "quadrupole_coupling_size_MHz": 510, "highest_NQR_line_MHz": 109}, "Fe": {"Vzz_1e21_V_per_m2": 1.92, "asymmetry": 0.74}, "Ge": {"Vzz_1e21_V_per_m2": 3.5, "asymmetry": 0.07, "Vzz_axis": "at 49° to its shortest bond (to Fe)", "isotope": "73Ge", "quadrupole_coupling_size_MHz": 16.6, "highest_NQR_line_MHz": 2.76}}}, "ground_state": {"method": "r²SCAN", "program": "dft", "energy_above_hull_meV_per_atom": 0, "magnetic_order": "ferromagnetic"}, "notes_on_the_results": {"notes": ["Among the atoms of Ge, Vzz lies along 2 different directions.", "By Löwdin's projections, Ge's p orbital along the axis of Vzz holds 1.12 electrons, and the two across it 1.13 each on average. These counts move charge from anions to cations, so they compare only between sites with like neighbours, and to about 0.03 electron. In our tests an imbalance of under 0.2 electron followed the gradient poorly.", "At Hf and Fe, a coarser mesh of k-points may change the gradient by up to a quarter, or by 0.04 × 10²¹ V/m² where it is small."]}, "run_times": {"this_property": ["r²SCAN single point with electric field gradients, 2 runs (12 atoms, spin-polarised): 31 s (480 k-points) and 53 s (1,008 k-points) on 16 vCPUs (AMD EPYC).", "r²SCAN single point (12 atoms, 480 k-points, spin-polarised): 41 s on 16 vCPUs (AMD EPYC).", "Together these used 33 vCPU-minutes."]}}